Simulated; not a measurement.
{"formula": "Ba2Ti2Fe2As4O", "space_group": "I4/mmm", "property": "plasma frequency and Fermi velocity", "method": {"name": "r²SCAN", "program": "The DFT code and BoltzTraP2 26.3.1", "known_error": "In our tests on 28 metals, its plasma frequencies missed the measured ones by 13% in the median and were mostly too high, most of all in the magnets Fe and FeSn, at 1.7 and 2.6 times the measured."}, "notes": ["BoltzTraP2 interpolated the bands from 570 irreducible k-points. The sums over the Fermi surface are at 300 K, without spin–orbit coupling. The plasma frequency is Drude's, unscreened. All electrons are taken to have one mean free path λ, which isn't calculated. Correlations that make electrons heavier are left out.", "These are the figures of the magnetic order that is given, and can change much with that order.", "The remaining notes are on the crystal's structure and ground state.", "In square sheets of Fe in tetrahedra, r²SCAN gives moments that are too large, and often a gap. Real crystals with such sheets are mostly metals, with smaller moments or, as in FeSe and LiFeAs, no magnetic order.", "r²SCAN can give a metal moments that are too large, or that the real one lacks, and can choose the wrong order."], "caution": "The crystal's structure or ground state is in some doubt; see the notes after the results.", "values": {"plasma_frequency_eV": 1.96, "rms_fermi_velocity_1e5_m_per_s": 3.88, "resistivity_times_mean_free_path_1e-16_ohm_m2": 51.9, "lowest_plasma_frequency_eV": 0.88, "highest_plasma_frequency_eV": 2.32, "resistivity_times_mean_free_path_along_best_axis_1e-16_ohm_m2": 37.1, "resistivity_times_mean_free_path_along_worst_axis_1e-16_ohm_m2": 251, "spin_polarisation_of_current_percent": 26}, "structure": {"cell": {"a": 4.043, "c": 27.907}, "sites": [["Ba", "4e", 0, 0, 0.132], ["Ti", "4c", 0, 0.5, 0], ["Fe", "4d", 0, 0.5, 0.25], ["As", "4e", 0, 0, 0.2991], ["As", "4e", 0, 0, 0.4362], ["O", "2a", 0, 0, 0]], "relaxed_in": "r²SCAN", "starting_structure": "a measured one from the Crystallography Open Database"}, "measured": ["The measured plasma energy is about 2.68 eV, in the basal plane, at 300 K, from two-Drude fits to optical conductivity, on a single crystal (Wang et al., arXiv:1409.4701, 2014)."], "ground_state": {"method": "r²SCAN", "program": "dft", "energy_above_hull_meV_per_atom": 1, "magnetic_order": "ferrimagnetic"}, "notes_on_the_results": {"notes": ["The plasma frequency is 2.32 eV in the ab plane and 0.88 along c, with a root mean square of 1.96.", "The resistivity times λ is 37.1 × 10⁻¹⁶ Ω m² in the ab plane and 251 along c, with a harmonic mean of 51.9.", "The mean plasma frequency is 1.56 eV for the majority spin and 1.19 eV for the minority spin, which add in squares. In these sums the two spins have 0.13 and 0.07 states per eV and atom, with root-mean-square velocities of 3.85 and 3.94 × 10⁵ m/s. With one relaxation time, the current's spin polarisation is 26%, in favour of the majority spin.", "The remaining notes are on the crystal's structure and ground state.", "In its magnetic order, a distortion strains the crystal by up to 0.7%, which is averaged out in the structure that is given."]}, "run_times": {"this_property": ["r²SCAN single point with band energies (22 atoms, 200 k-points, bands at 42 k-points, spin-polarised): 11 min on 4 vCPUs (Intel Xeon).", "r²SCAN single point with band energies, 7 runs (22 atoms, 200 k-points, spin-polarised): from 2.5 min (bands at 96 k-points) to 8.3 min (bands at 285 k-points) on 16 vCPUs (Intel Xeon), summing to 38 min.", "BoltzTraP2, band interpolation and Boltzmann transport, 4 runs (22 atoms, 17 bands): from 4 s (42 irreducible k-points) to 8 s (570 irreducible k-points) on 4 vCPUs (AMD EPYC), summing to 22 s.", "Together these used 11 vCPU-hours."]}}